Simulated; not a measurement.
{"material": "R-3c Ga₂O₃(01-12) on P4₂/mnm MoO₂(100)", "what": "A dielectric film's permittivity, and the inverse capacitance of its ideal interface, calculated in r²SCAN+rVV10", "check_against_measurements": "The interface capacitance from this method failed its check against measurements, so it is only an ideal, abrupt interface's and shouldn't be taken for a real device's. On six measured capacitors it did worse than guessing, being about 60 m²/F too low for two of amorphous Al₂O₃, for which sapphire stood in, and from 7 too low to 9 too high for the others. The permittivities were far better than guessing, but also missed the bars that were set beforehand: the static one through a few crystals with soft modes, and the electronic one narrowly.", "cell": {"method": "Both lattices are from r²SCAN+rVV10 in VASP, and the electrode is strained to fit the film. This is the pair's smallest fit, whose faces needn't be those that would grow. The learned potential PET-MAD, with D3's dispersion, relaxed 32 placings and chose the endings and how the two lie. r²SCAN+rVV10 in our DFT code then relaxed the stack to 0.01 eV/Å, within any symmetry that it nearly had, and with the electrode's last 3 Å held where that potential left it. The DFT runs have no spin. It wasn't searched for unstable modes, and nothing tests whether the two would react.", "film": {"bulk_lattice_lengths_A": [4.985, 4.985, 13.421], "atoms": 60, "thickness_between_outer_atoms_A": 20.7, "plane_at_the_interface_before_relaxing": "2 Ga and 2 O"}, "electrode": {"bulk_lattice_lengths_A": [4.912, 4.912, 2.706], "atoms": 30, "thickness_between_outer_atoms_A": 11.9, "plane_at_the_interface_before_relaxing": "2 O", "strain_in_the_plane": "+1.5% and −1.7%"}, "shortest_distance_across": "1.87 Å, from the electrode's O to the film's Ga"}, "with_frozen_ions": {"method": "r²SCAN+rVV10, with electrons and then holes drawn in by a charged sheet over the film. The ions are frozen.", "program": "our DFT code", "no_value": "The gate changed the filling of the film's own levels by more than our limit, which is 2% of the added carriers, with both electrons and holes. That says nothing of a real stack's leakage, since this functional's gaps are too narrow and the levels may belong to the film's cut faces."}, "bulk_crystal": {"method": "The dielectric response of the film's bulk crystal in r²SCAN+rVV10, along the film's normal, at 0 K and in a fixed cell", "program": "our DFT code", "known_error": "Against measurements, the electronic value was 5% too high on average (41 crystals). The static one was a median of 5% off (43), but up to 60% too high where a mode is soft, and over three times too high in rutile.", "pressure_at_this_lattice_GPa": -1.2, "static_permittivity": 13.9, "electronic_permittivity": 4.04}, "structure": {"about": "As relaxed above. The first 60 atoms are the film's.", "cell_in_the_plane_A": [[4.985, 0.0], [0.0, 5.32]], "symbols": "O O Ga Ga O O Ga Ga O O O O Ga Ga O O Ga Ga O O O O Ga Ga O O Ga Ga O O O O Ga Ga O O Ga Ga O O O O Ga Ga O O Ga Ga O O O O Ga Ga O O Ga Ga O O O Mo O O Mo O O Mo O O Mo O O Mo O O Mo O O Mo O O Mo O O Mo O O Mo O", "positions_A": "3.23 1.09 39.50; 4.23 3.75 39.50; 4.81 0.20 39.09; 2.64 2.86 39.09; 1.51 4.33 38.53; 0.95 1.67 38.53; 2.44 0.50 37.72; 0.03 3.16 37.72; 4.20 5.09 37.27; 3.26 2.43 37.27; 0.75 3.32 35.93; 1.72 0.66 35.93; 2.48 2.56 35.56; 4.98 5.22 35.56; 3.99 1.36 34.78; 3.46 4.02 34.78; 4.97 2.83 34.05; 2.49 0.17 34.05; 1.72 2.07 33.71; 0.75 4.73 33.71; 3.24 0.33 32.28; 4.22 2.99 32.28; 4.97 4.89 31.95; 2.48 2.23 31.95; 1.50 3.70 31.19; 0.97 1.04 31.19; 2.48 5.17 30.43; 4.97 2.51 30.43; 4.22 4.41 30.09; 3.24 1.75 30.09; 0.74 2.67 28.66; 1.72 0.01 28.66; 2.48 1.91 28.33; 4.97 4.57 28.33; 3.99 0.72 27.57; 3.46 3.38 27.57; 4.98 2.18 26.81; 2.48 4.84 26.81; 1.73 1.43 26.47; 0.74 4.09 26.46; 3.22 5.00 25.05; 4.23 2.34 25.05; 4.95 4.24 24.72; 2.50 1.57 24.72; 1.50 3.03 23.93; 0.97 0.38 23.94; 2.43 4.51 23.15; 0.03 1.86 23.17; 4.19 3.75 22.87; 3.27 1.09 22.87; 0.82 2.02 21.37; 1.65 4.71 21.39; 2.57 1.29 21.13; 4.91 4.01 21.13; 3.90 0.13 20.34; 3.55 2.79 20.33; 0.05 1.53 19.57; 2.55 4.16 19.24; 1.33 0.25 18.79; 1.14 2.97 18.81; 0.40 1.69 6.00; 0.26 0.36 7.36; 4.08 1.69 8.24; 1.66 0.36 8.57; 2.73 1.81 9.73; 3.78 0.36 10.70; 1.36 1.67 11.05; 0.22 0.44 12.12; 4.07 1.61 13.23; 1.59 0.31 13.51; 2.71 1.48 14.66; 3.95 0.26 15.60; 1.34 1.57 16.12; 0.24 0.10 17.04; 4.16 1.57 17.91; 0.40 4.35 6.00; 0.26 3.02 7.36; 4.08 4.35 8.24; 1.66 3.02 8.57; 2.71 4.22 9.79; 3.88 2.99 10.81; 1.28 4.28 11.13; 0.26 2.85 12.23; 4.18 4.33 13.13; 1.68 2.92 13.61; 2.76 4.39 14.55; 3.84 2.96 15.52; 1.47 4.25 16.01; 0.19 3.05 16.98; 3.88 4.22 17.92"}, "run_times": ["structure search with the learned potential PET-MAD and D3 (90 atoms): 148 s on 16 vCPUs (Intel Xeon).", "r²SCAN+rVV10 relaxation of the stack in our DFT code (90 atoms): 379 s on 16 vCPUs (AMD EPYC).", "r²SCAN+rVV10 gating of the stack with frozen ions in our DFT code, 2 runs (90 atoms): 375 to 380 s each on 16 vCPUs (AMD EPYC).", "r²SCAN+rVV10 dielectric response of the bulk crystal in our DFT code (10 atoms): 63 s on 16 vCPUs (AMD EPYC)."]}